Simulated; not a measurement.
{"formula": "Sc4SiTe", "space_group": "C2/c", "property": "Bader charges", "method": {"name": "r²SCAN, with Bader's analysis of the density", "program": "our DFT code", "known_error": "In our tests on over 100 crystals, our DFT code's and VASP's mean charges of an element differed by 0.01 e in the median, and by about 0.3 e at most, in perchlorates, where our DFT code's match a calculation with all the electrons."}, "notes": ["A Bader charge is not an oxidation state: in a salt it's usually smaller, and in an alloy it also counts how the atoms share the space.", "Our own script averages the atoms' charges, and gives any maximum of the density on a bond between two like atoms of a non-metal or metalloid to those atoms.", "Electrons between the atoms, as in an electride, count as an atom's unless the density has a maximum there.", "The values leave out spin–orbit coupling."], "caution": "The crystal's structure or ground state is in some doubt; see the notes after the results.", "structure": {"cell": {"a": 7.956, "b": 12.421, "c": 5.651, "beta": 111.47}, "sites": [["Sc", "8f", 0.0972, 0.1851, 0.0568], ["Sc", "8f", 0.2122, 0.4095, 0.3585], ["Si", "4e", 0, 0.9989, 0.25], ["Te", "4e", 0, 0.6136, 0.25]], "relaxed_in": "r²SCAN", "starting_structure": "a calculated one from the Alexandria database"}, "values": {"mean_charges_e": {"Sc": 0.98, "Si": -2.18, "Te": -1.72}, "mean_basin_volumes_Å3": {"Sc": 16.3, "Si": 28.5, "Te": 36.4}}, "ground_state": {"method": "r²SCAN", "program": "our DFT code", "energy_above_hull_meV_per_atom": 120, "magnetic_order": "antiferromagnetic"}, "notes_on_the_results": {"notes": ["The remaining notes are on the crystal's structure and ground state.", "DFT often gives a metal weak moments that the real one lacks, so this one's may not be real."]}, "run_times": {"this_property": ["Our DFT code, r²SCAN single point with Bader charges (24 atoms, 176 k-points, spin-polarised): 5.3 min on 16 vCPUs (AMD EPYC)."]}}